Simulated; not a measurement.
{"formula": "ZrCl4", "space_group": "P2/c", "property": "relaxed structure and ground state", "method": {"name": "r²SCAN", "program": "VASP 6.6.1", "in_general": "The crystal is relaxed with density functional theory in VASP, a plane-wave PAW code, using r²SCAN, a meta-GGA functional, with spin. DFT starts from a learned potential's guess (PET-MAD or PET-OMat) where that lies near the starting structure, and from the starting structure too where the guess goes far. A few collinear magnetic orders are tried wherever a moment survives, and the relaxation keeps the starting symmetry unless such an order lowers it. All this is at 0 K, for perfectly ordered crystals, without zero-point energy, spin–orbit coupling, a Hubbard U or long-range dispersion forces. VASP gives the energies, forces and stresses, and our own optimiser moves the atoms and the cell, with the stress corrected for the finite cutoff.", "caveats": ["A structure of 1931 has it as cubic. This is the accepted monoclinic one, with chains of octahedra."]}, "structure": {"cell": {"a": 6.504, "b": 7.599, "c": 6.285, "beta": 108.49}, "sites": [["Zr", "2e", 0, 0.162, 0.25], ["Cl", "4g", 0.222, 0.1051, 0.9963], ["Cl", "4g", 0.2504, 0.3576, 0.4758]], "relaxed_in": "r²SCAN", "starting_structure": "a measured one from the Crystallography Open Database", "before_relaxation": {"space_group": "P2/c", "cell": {"a": 6.361, "b": 7.407, "c": 6.256, "beta": 109.3}, "sites": [["Zr", "2e", 0, 0.1641, 0.25], ["Cl", "4g", 0.2263, 0.1076, 0.9978], ["Cl", "4g", 0.2552, 0.3629, 0.4795]]}}, "values": {"volume_Å3_per_atom": 29.46, "density_g_per_cm3": 2.63, "formation_energy_eV_per_atom": -2.098, "cohesive_energy_eV_per_atom": 4.26, "band_gap_eV": 4.07, "least_direct_gap_eV": 4.09, "magnetic_order": "none"}, "measured": ["Measured at an unlisted temperature: a = 6.361 Å, b = 7.407 Å, c = 6.256 Å and β = 109.30° (Krebs, Zeitschrift für anorganische und allgemeine Chemie 378, 263, 1970; COD 1537550). The relaxed volume is 5.9% larger. In the measured cell, the relaxed fractional coordinates put every atom within 0.05 Å of its measured place."], "notes_on_the_results": {"notes": ["Relaxed ZrCl₄: space group P2/c, 10 atoms in the primitive cell, 29.46 Å³ per atom, 2.63 g/cm³", "Neighbours: Zr has 6 Cl (2 at 2.33, 2 at 2.51 and 2 at 2.68 Å) [ZrCl₆ octahedron, uneven bonds, angles 79 to 101°]. Cl1 has 2 Zr at 2.51 and 2.68 Å (101° apart). Cl2 has 1 Zr at 2.33 Å. The shortest Zr–Zr distance is 3.99 Å.", "The strongest bonds, judged by their lengths, form chains, and the shortest contact between those is Cl–Cl at 3.82 Å.", "Formation energy: −2.098 eV per atom, from ω-Zr (space group P6/mmm, lower in r²SCAN than its usual form) and Cl₂ molecules.", "Cohesive energy: 4.26 eV per atom, from free atoms. The elements' own are Zr 5.68, Cl 1.28. These all leave out spin–orbit coupling, which usually lowers a free atom's energy more than a bound one's, and so would probably lower the crystal's cohesive energy by up to about 0.05 eV per atom.", "Magnetism: no moments survive from a start with parallel spins.", "Band gap (r²SCAN): 4.07 eV, indirect, from Γ to the zone-boundary point k = (0.5, 0.5, 0). The least direct gap is 4.09 eV, at a point near k = (0.34, 0, −0.43). Here k is in the reciprocal axes of the conventional cell."]}, "run_times": {"this_calculation": ["VASP, r²SCAN single point (10 atoms, 16 k-points, spin-polarised, light settings): 92 s on 4 vCPUs (AMD EPYC).", "The learned potential PET-OMat, finite-difference Hessian to precondition DFT's relaxation, 2 runs (10 atoms): 10 to 12 s each on 4 vCPUs (AMD EPYC).", "VASP, r²SCAN relaxation (10 atoms, 16 k-points, 3 steps): 3.9 min on 4 vCPUs (AMD EPYC).", "VASP, r²SCAN relaxation (10 atoms, 72 k-points, 3 steps): 2.6 min on 16 vCPUs (Intel Xeon).", "VASP, r²SCAN single point with band energies (10 atoms, 36 k-points, bands at 132 k-points): 8.9 min on 16 vCPUs (AMD EPYC).", "Together these used 3.5 vCPU-hours."]}}